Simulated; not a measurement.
{"formula": "Cs2Ce2MgSe6", "space_group": "C2/m", "property": "refractive index and optical absorption", "method": {"name": "r²SCAN+rVV10 by independent particles, moved to HSE06's gap, without excitons, local fields, phonons or spin–orbit coupling", "program": "dft", "known_error": "In our tests on 54 crystals with direct gaps over 1.2 eV, it missed the refractive index measured below the gap by 3% on average, while Abbe numbers were about a quarter too high, and absorption near the edge was often only half the measured."}, "notes": ["r²SCAN+rVV10 misplaces the f levels of Ce, so the transitions from or to them are unreliable.", "The onsets share the error of HSE06's gap. In our three tests on gaps that end in an empty f level, HSE06 without spin–orbit coupling lay 0 to 1.1 eV above the measured optical gap.", "The remaining notes are on the crystal's structure and ground state.", "r²SCAN leaves the 4f electron of trivalent Ce at the Fermi level, which can make an insulator a metal. A partly filled 4f shell has several states in r²SCAN, and a calculation can end in one that is up to 0.1 eV per atom above the lowest.", "The gap in r²SCAN+rVV10 is typically 20 to 30% too narrow, by our tests."], "caution": "Some of these results are doubtful; see the notes after them.", "values": {"refractive_index_at_long_wavelengths": 2.38, "electronic_permittivity": 5.68, "refractive_index_at_589_nm": 2.92, "refractive_index_at_589_nm_by_polarisation": {"perpendicular to the ab plane": 2.46, "along b": 3.12, "along a": 3.14}, "birefringence_at_long_wavelengths": 0.258, "birefringence_at_589_nm": 0.683, "abbe_number": null, "onset_of_direct_absorption_at_1_per_μm_eV": 2.17, "onset_above_band_gap_eV": 0.13, "onset_of_direct_absorption_at_10_per_μm_eV": 2.27, "direct_absorption_at_589_nm_per_μm": 0.28, "efficiency_of_an_ideal_solar_cell_0.5_μm_thick_by_direct_absorption_percent": 18.6}, "structure": {"cell": {"a": 7.191, "b": 12.392, "c": 8.776, "beta": 105.68}, "sites": [["Cs", "4g", 0, 0.1661, 0], ["Ce", "4h", 0, 0.3333, 0.5], ["Mg", "2c", 0, 0, 0.5], ["Se", "4i", 0.2683, 0, 0.3199], ["Se", "8j", 0.2252, 0.1643, 0.6814]], "relaxed_in": "r²SCAN+rVV10", "starting_structure": "a calculated one from the Alexandria database"}, "ground_state": {"method": "r²SCAN+rVV10", "program": "dft", "energy_above_hull_meV_per_atom": 68, "magnetic_order": "none"}, "notes_on_the_results": {"notes": ["Every transition is moved up by 0.79 eV, which makes the least direct gap 2.04 eV, as in HSE06. That is also its band gap, to within 0.02 eV.", "The transition across r²SCAN+rVV10's least direct gap, at Γ, is forbidden or nearly so: its Kane energy 2|p|²/m is under 0.01 eV. The first transition at that point whose mean Kane energy is 1 eV or more lies 2.62 eV higher.", "Some polarisation reaches 1 per μm at 2.15 eV, and at 2.24 eV all of them do, a spread of 0.09 eV. The first polarisation lies along a and the last nearly perpendicular to the ab plane, 88° apart.", "Up to 9 eV, the mean ε₂, smoothed by 0.1 eV, has peaks of 5.2 at 2.8 eV, 4.9 at 4.3 eV and 7.4 at 7.5 eV.", "Light of 589 nm lies above the direct gap, so the index there is the real part of a complex one, which we haven't tested and which can change fast with the wavelength. The mean index rises by 0.1623 from 656 to 486 nm, for an Abbe number of 11.9, which doesn't count, since the crystal absorbs at or near those wavelengths.", "Sunlight (AM1.5G) offers 13.9 mA/cm² above the band gap of 2.03 eV, of which a film 500 nm thick on a mirror, with no reflection at its front, absorbs 11.7. With only the radiative loss of a perfect absorber with that gap, a film's efficiency would be 18.6%.", "Spin–orbit coupling, which is left out, narrows the least direct gap by 0.20 eV, and may move the onsets by as much. The absorption at 589 nm could then be much stronger.", "The remaining notes are on the crystal's structure and ground state.", "Its Ce comes out tetravalent, with no moment, which is doubtful in a compound without N, O, F or Cl: in our tests Ce was trivalent in all 30 such compounds that had a gap and a measured structure, though most of their formulas ask for that. So the real crystal, if it exists, may have moments on Ce, and then a narrower gap or none, whatever the method's usual error."]}, "run_times": {"this_property": ["HSE06 single point with band energies (11 atoms, 45 k-points, bands at 8 k-points): 8.4 min on 16 vCPUs (Intel Xeon).", "r²SCAN+rVV10 single point with independent-particle optics (11 atoms, 48 k-points, 163 bands, k·p interpolation between the k-points): 3.0 min on 4 vCPUs (Intel Xeon).", "r²SCAN+rVV10 single point with independent-particle optics (11 atoms, 48 k-points, 1 k-point for the optics, 43 empty bands): 96 s on 4 vCPUs (Intel Xeon).", "Together these used 2.5 vCPU-hours."]}}